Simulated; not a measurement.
{"subject": "Diffusion of one Mo adatom on Cu(100) with Ta in a quarter of its top layer", "series": ["Adatoms on Cu(100) with Ta in a quarter of its top layer, in which the adatom changes", "Mo adatoms on Cu(100), with a solute in a quarter of its top layer, in which the solute changes"], "substrate": "The cell has Cu₇₆Ta₄ and one adatom, in 10.07 × 10.07 Å at 90°, and is 22.6 Å high. It was cut from the fcc crystal (a = 3.561 Å in r²SCAN+rVV10), with close-packed rows along x, and its lowest 32 atoms are held. The added element's arrangement is a chosen model, p(2×2), and wasn't compared with others, such as mixed, clustered or misfitted ones. The clean slab was relaxed in each semilocal method, also from one random shake, which found nothing lower by over 0.02 eV. The lowest site's slab was also relaxed without its adatom. It ended under that clean slab, by 0.49 eV in r²SCAN+rVV10 (with atoms moved by up to 1.3 Å), 0.59 eV in PBEsol (with atoms moved by up to 1.3 Å) and 0.65 eV in RPBE (with atoms moved by up to 1.4 Å). So there adsorption energies count from that reconstructed layer, which this cell's size may select, and whose arrangement the site may or may not share. The clean surface's other values, the changes from it and the names of places are of the first structure. No other reconstruction was tried, whatever the real face does.", "method": {"r²SCAN+rVV10": "Plane-wave PAW in the DFT code, with a cutoff of 450 eV (the middle of a smooth one), 3 × 3 k-points centred on Γ, Gaussian smearing of 0.15 eV extrapolated to zero, and a dipole correction. Spin is collinear, with a free moment. Each site and saddle is converged to 0.03 eV/Å on DFT's own forces, and each saddle's DFT curvature along its path is negative or nearly zero, unless a doubt says otherwise. Forces had an SCF tolerance of 1e-6 eV an atom, which is looser than the default. Each energy had the default, and the program's search for lower electronic states.", "PBEsol": "Converged in the same way at its own lattice constant (+0.1%), with a cutoff of 420 eV. Its points began at r²SCAN+rVV10's, and it had no search of its own for other sites or paths.", "RPBE": "Converged in the same way at its own lattice constant (+3.2%), with a cutoff of 420 eV. Its points began at r²SCAN+rVV10's, and it had no search of its own for other sites or paths.", "search": "The learned potential PET-MAD-S v1.6.0 and then PET-OMAD-S v1.0.0, corrected to this case's 103 r²SCAN+rVV10 points, proposed the structures. From 9 unlike places it found 7 sites and traced 21 paths between sites, and 6 exchanges with one surface atom, of which DFT followed the lowest if it came within about 0.6 eV of the hops. Every energy here is DFT's, but which sites a saddle joins, and the stability of each point in other directions, rest on that corrected potential.", "left_out": "The energies have no zero-point or thermal part, and no spin–orbit coupling. The cell is neutral, and the surface has no defects but those named."}, "known_errors": ["No measurement on a strained, capped, alloyed or partly covered metal was compared. Against 87 measured barriers on flat faces, mostly of metals, r²SCAN+rVV10's median error is 26% (0.08 eV), more often too high than too low, which misses our mark of 20%. Between cases that share an adatom or a substrate and differ by over 0.1 eV, it has the right order in 169 of 186 pairs, with a mean error of 47% of the mean difference. The measurements have errors too, and those of different laboratories sometimes differ severalfold. On the 67 that all three have, the median errors are 25% in r²SCAN+rVV10, 26% in PBEsol and 19% in RPBE.", "Against 26 measured adsorption energies of metal atoms, nearly all on metals, r²SCAN+rVV10's median error is 26% (0.53 eV; always guessing the measured median gives 15%), and it binds too strongly in 21. That misses our mark of 10%.", "A harder search from other starts, begun on another potential, was made for 24 random cases of this sort. It changed none of 31 barriers by over 0.03 eV, and 2 more had a value in only one of the searches. Rearranged structures are only met by chance, and it met one over 0.1 eV below the usual search's lowest in 1 of those cases. In one its lowest site was 1.6 eV (20%) higher.", "In 15 random cases on flat metals, two more layers with a finer k-mesh and more vacuum changed barriers by a mean of 0.01 eV (2% of their mean size) and at most 0.03 eV, and adsorption energies by a mean of 0.04 eV (1% or less of their mean size) and at most 0.14 eV. In 1 case the larger cell gave no barrier. In one more the two cells' lowest sites were unlike structures, 2.8 eV apart.", "In 11 random cases on flat metals, a wider cell changed barriers by a mean of 0.01 eV (3% of their mean size) and at most 0.07 eV, and adsorption energies by a mean of 0.04 eV (1% of their mean size) and at most 0.11 eV. In one more the two cells' lowest sites were unlike structures, 1.1 eV apart."], "meanings": "An adsorption energy is from the clean slab and the free atom, and is negative where the atom binds. A barrier for hopping is the highest saddle on the lowest route that was found from the adatom's lowest site to a copy of it, less that site's energy. A structure counts as rearranged, and not as a site, if an atom of the slab has left its place, or if the adatom lies over 2 Å below where it would touch the slab from above (by covalent radii). In an exchange the adatom takes a surface atom's place, and that atom becomes the adatom. Its barrier also counts from the lowest site.", "doubts": ["Some of these results are doubtful; see the notes after them."], "energies_eV": {"barrier for exchange with a surface atom": {"r²SCAN+rVV10": 0.276, "PBEsol": 0.249, "RPBE": 0.181}, "adsorption energy": {"r²SCAN+rVV10": -4.051, "PBEsol": -5.121, "RPBE": -3.946}}, "not_found": ["The barrier for hopping in the easiest direction isn't given in r²SCAN+rVV10, PBEsol and RPBE, as r²SCAN+rVV10's lowest route slides a whole endless row of the surface, which only so small a cell allows. That route's top lies 1.15, 1.16 and 1.18 eV above the site.", "The adsorption energy in the rearranged structure isn't given in r²SCAN+rVV10, as a structure that it uses has a whole endless row of the surface slid along, which only so small a cell allows."], "agreement_between_methods": ["The adsorption energy spans 1.175 eV among these 3 methods, or 27% of their mean size.", "They agree on the sign of each energy that more than one of them gives."], "routes_in_r²SCAN+rVV10": {"barrier for exchange with a surface atom": "On the corrected potential the Cu atom that is pushed out ends 3.6 Å from where the adatom was."}, "sites_and_saddles_in_r²SCAN+rVV10": {"lowest site": {"nearest_neighbours_A": "1 Ta at 2.27", "height_over_the_clean_slab's_outermost_atom_A": 1.24, "most_displaced_atom_of_the_slab": "Cu, by 1.33 Å, with its neighbours 1 Cu at 2.46, 1 Cu at 2.49, 1 Cu at 2.50, 1 Cu at 2.51, 1 Cu at 2.64, 1 Cu at 2.69, 1 Ta at 2.70, 1 Ta at 2.72 Å", "adatom's_Bader_charge_e": 0.12, "adatom's_Hirshfeld_moment_muB": 0.0, "atoms_around_the_adatom_A": "Mo 0.00 0.00 0.00; Ta 1.48 -1.29 -1.14; Cu -1.17 -1.51 -1.46; Cu 1.41 1.47 -1.40; Cu -1.22 1.74 -1.34; Cu 0.11 0.12 -3.07; Cu 0.17 -3.69 -1.11; Cu -2.35 0.13 -3.16; Ta -3.61 -1.27 -1.30; Cu 0.17 -2.40 -3.30; Cu 2.66 0.11 -3.19; Cu -3.67 1.40 -1.49"}, "saddle of the hop, whose barrier isn't given": {"energy_over_the_lowest_site_eV": 1.152, "nearest_neighbours_A": "1 Cu at 2.39, 2 Ta at 2.51", "height_over_the_clean_slab's_outermost_atom_A": 1.34, "most_displaced_atom_of_the_slab": "Cu, by 0.74 Å", "adatom's_Bader_charge_e": -0.17, "adatom's_Hirshfeld_moment_muB": 0.0, "adatom's_rough_share_of_the_motion_along_the_path": 0.21, "atoms_around_the_adatom_A": "Mo 0.00 0.00 0.00; Cu 0.00 0.00 -2.39; Ta 2.20 0.00 -1.20; Ta -2.20 0.00 -1.20; Cu 0.00 2.30 -1.42; Cu 0.01 -2.30 -1.42; Cu -2.51 2.51 -1.56; Cu 2.52 2.51 -1.56; Cu -2.51 -2.52 -1.56; Cu 2.52 -2.52 -1.56; Cu -1.40 1.37 -3.49; Cu 1.41 1.37 -3.49; Cu -1.40 -1.38 -3.49; Cu 1.41 -1.37 -3.49"}, "saddle of the exchange": {"energy_over_the_lowest_site_eV": 0.276, "nearest_neighbours_A": "1 Ta at 2.30, 2 Cu at 2.40, 1 Cu at 2.43", "height_over_the_clean_slab's_outermost_atom_A": 0.65, "most_displaced_atom_of_the_slab": "Cu, by 1.42 Å, with its neighbours 2 Cu at 2.43, 1 Cu at 2.47, 1 Cu at 2.51, 1 Cu at 2.52, 1 Ta at 2.62, 1 Ta at 2.63, 1 Cu at 2.72 Å", "adatom's_Bader_charge_e": 0.16, "adatom's_Hirshfeld_moment_muB": 0.33, "cell's_moment_muB": 0.32, "adatom's_rough_share_of_the_motion_along_the_path": 0.35, "atoms_around_the_adatom_A": "Mo 0.00 0.00 0.00; Ta 1.62 1.55 -0.52; Cu -0.97 2.00 -0.91; Cu 1.93 -1.17 -0.81; Cu -1.40 -1.98 -0.25; Cu 0.44 0.27 -2.58; Cu -2.02 0.26 -2.51; Cu 0.32 -2.23 -2.45; Cu -3.40 -0.95 -0.88; Ta -3.44 1.68 -0.72; Cu 0.40 2.78 -2.73; Cu 2.94 0.27 -2.61; Cu 0.44 3.99 -0.54; Cu -2.14 -2.30 -2.62; Ta 1.60 -3.71 -0.69"}, "end of the exchange": {"nearest_neighbours_A": "1 Cu at 2.51, 1 Cu at 2.52, 1 Cu at 2.60, 1 Cu at 2.65, 1 Cu at 2.66, 1 Cu at 2.68, 1 Cu at 2.72, 1 Cu at 2.87, 1 Cu at 2.97, 1 Ta at 3.24", "height_over_the_clean_slab's_outermost_atom_A": 0.06, "most_displaced_atom_of_the_slab": "Cu, by 2.42 Å, with its neighbours 1 Cu at 2.45, 1 Cu at 2.47, 1 Mo at 2.51, 1 Ta at 2.53 Å", "place": "in the place of the atom that it pushed out", "adatom's_Bader_charge_e": 0.54, "adatom's_Hirshfeld_moment_muB": 2.2, "cell's_moment_muB": 2.5, "atoms_around_the_adatom_A": "Mo 0.00 0.00 0.00; Cu -1.39 -1.53 1.44; Cu 2.50 -0.21 -0.27; Cu 1.07 1.12 -2.08; Cu -0.29 2.62 -0.32; Cu -2.65 -0.20 -0.22; Cu 1.03 -1.45 -2.00; Cu -1.47 1.09 -2.01; Cu -1.46 -1.47 -1.98; Cu -0.30 -2.94 -0.24; Ta 2.18 2.40 -0.07; Ta 2.20 -2.83 -0.08; Ta -2.79 2.45 -0.09; Cu -0.23 -0.19 -3.84; Ta -2.85 -2.93 -0.08"}, "other site 1": {"energy_over_the_lowest_site_eV": 0.001, "nearest_neighbours_A": "1 Ta at 2.27", "height_over_the_clean_slab's_outermost_atom_A": 1.24, "most_displaced_atom_of_the_slab": "Cu, by 1.39 Å, with its neighbours 1 Cu at 2.46, 1 Cu at 2.49, 1 Cu at 2.54, 1 Cu at 2.56, 1 Cu at 2.60, 1 Ta at 2.68, 1 Ta at 2.74, 1 Cu at 2.76 Å", "adatom's_Bader_charge_e": 0.12, "adatom's_Hirshfeld_moment_muB": 0.0, "atoms_around_the_adatom_A": "Mo 0.00 0.00 0.00; Ta -1.48 1.29 -1.14; Cu 1.17 1.52 -1.46; Cu -1.41 -1.47 -1.40; Cu 1.21 -1.74 -1.34; Cu -0.12 -0.12 -3.06; Cu -0.18 3.69 -1.11; Cu 2.35 -0.13 -3.16; Ta 3.61 1.27 -1.30; Cu -0.17 2.41 -3.30; Cu -2.66 -0.11 -3.18; Cu 3.66 -1.39 -1.49; Cu -0.13 -2.69 -3.22"}, "rearranged structure": {"energy_over_the_lowest_site_eV": -1.212, "nearest_neighbours_A": "1 Ta at 2.44, 1 Ta at 2.45", "height_over_the_clean_slab's_outermost_atom_A": 0.03, "most_displaced_atom_of_the_slab": "Cu, by 2.67 Å, with its neighbours 1 Cu at 2.40, 1 Cu at 2.46, 1 Cu at 2.54, 2 Cu at 2.56, 1 Cu at 2.59, 1 Cu at 2.62, 1 Ta at 2.67, 1 Ta at 2.77 Å", "adatom's_Bader_charge_e": 0.05, "adatom's_Hirshfeld_moment_muB": 0.73, "cell's_moment_muB": 1.16, "atoms_around_the_adatom_A": "Mo 0.00 0.00 0.00; Ta -2.43 -0.16 -0.06; Ta 2.44 -0.19 -0.07; Cu -0.24 2.61 -0.22; Cu 1.19 1.30 -2.02; Cu 1.22 -1.24 -2.10; Cu -1.27 -1.24 -2.09; Cu -1.32 1.29 -2.03; Cu 1.24 -2.51 0.09; Cu -1.25 -2.51 0.10; Cu 2.31 2.48 -0.17; Cu -2.66 2.52 -0.26; Cu -0.04 0.06 -3.85; Cu 1.03 3.79 1.37"}}, "clean_surface": {"work_function_eV": {"r²SCAN+rVV10": 4.32, "PBEsol": 4.33, "RPBE": 4.11}, "top_layer's_d_band_centre_from_the_Fermi_level_eV": {"r²SCAN+rVV10": {"Cu": -2.8, "Ta": 0.01}}}, "free_atom": {"moment_muB": {"r²SCAN+rVV10": 6.0, "PBEsol": 6.0, "RPBE": 6.0}}, "notes_on_the_results": {"doubts": ["r²SCAN+rVV10 converged on a lower minimum than the one given, which the search's last paths don't include, so it may have missed a lower site.", "The search met a structure in which the atom has gone beneath the surface, or displaced or reacted with its atoms, and which is 1.21 eV lower in r²SCAN+rVV10. So any barriers are those of a metastable adatom, and the barrier to that structure, which wasn't calculated, may be lower.", "In r²SCAN+rVV10 a path between sites that is lower than the hop leads down into a rearranged structure, on the corrected potential. It wasn't counted as a hop, so the atom may well sink or react before it hops, and no rates are given.", "At the end of the exchange an atom far from the adatom has moved by 1.2 Å, so its energy probably depends on the cell's size.", "At the rearranged structure an atom far from the adatom has moved by 1.3 Å, so its energy probably depends on the cell's size."]}, "run_times": ["r²SCAN+rVV10 relaxation of a bulk metal in the DFT code (1 atoms): 8 s on 8 vCPUs (AMD EPYC).", "r²SCAN+rVV10 relaxation of a clean slab (80 atoms): 765 s on 16 vCPUs (AMD EPYC).", "search for sites and paths on the learned potential PET-MAD-S v1.6.0 (81 atoms): 1,686 s on 8 vCPUs (AMD EPYC).", "r²SCAN+rVV10 single points that steer the search in the DFT code, 19 runs (81 atoms): 304 to 1,570 s each on 16 vCPUs (AMD EPYC, AMD EPYC 9755, Intel Xeon).", "search for sites and paths on the learned potential PET-OMAD-S v1.0.0, corrected to the DFT points so far, 13 runs (81 atoms): 702 to 1,315 s each on 16 vCPUs (AMD EPYC, Intel Xeon).", "r²SCAN+rVV10 points that settle a minimum, and its search for lower states, in the DFT code, 8 runs (81 atoms): 541 to 2,748 s each on 16 vCPUs (AMD EPYC, AMD EPYC 9755).", "r²SCAN+rVV10 points that settle a saddle, and its search for lower states, in the DFT code, 6 runs (81 atoms): 943 to 3,990 s each on 16 vCPUs (AMD EPYC, AMD EPYC 9755, Intel Xeon).", "r²SCAN+rVV10 single point of a clean slab, with the search for lower states, in the DFT code (80 atoms): 1,101 s on 16 vCPUs (AMD EPYC).", "r²SCAN+rVV10 states of a free atom in the DFT code (1 atoms): 25 s on 8 vCPUs (AMD EPYC).", "PBEsol relaxation of a bulk metal in the DFT code (1 atoms): 7 s on 8 vCPUs (AMD EPYC).", "PBEsol relaxation of a clean slab, 2 runs (80 atoms): 25 to 450 s each on 16 vCPUs (AMD EPYC, Intel Xeon).", "PBEsol single point of a clean slab, with the search for lower states, in the DFT code (80 atoms): 1,027 s on 16 vCPUs (Intel Xeon).", "PBEsol states of a free atom in the DFT code (1 atoms): 10 s on 8 vCPUs (AMD EPYC).", "PBEsol points that settle a minimum, and its search for lower states, in the DFT code, 2 runs (81 atoms): 606 to 638 s each on 16 vCPUs (AMD EPYC, Intel Xeon 6975P-C).", "PBEsol points that settle a saddle, and its search for lower states, in the DFT code, 2 runs (81 atoms): 894 to 1,158 s each on 16 vCPUs (Intel Xeon, Intel Xeon Platinum 8375C).", "RPBE relaxation of a bulk metal in the DFT code (1 atoms): 6 s on 8 vCPUs (AMD EPYC).", "RPBE relaxation of a clean slab, 2 runs (80 atoms): 32 to 653 s each on 16 vCPUs (Intel Xeon).", "RPBE single point of a clean slab, with the search for lower states, in the DFT code (80 atoms): 450 s on 16 vCPUs (Intel Xeon).", "RPBE states of a free atom in the DFT code (1 atoms): 9 s on 8 vCPUs (AMD EPYC).", "RPBE points that settle a minimum, and its search for lower states, in the DFT code, 2 runs (81 atoms): 775 to 1,039 s each on 16 vCPUs (Intel Xeon).", "RPBE points that settle a saddle, and its search for lower states, in the DFT code, 2 runs (81 atoms): 942 to 1,046 s each on 16 vCPUs (Intel Xeon).", "r²SCAN+rVV10 points that settle a minimum, and its search for lower states, in the DFT code, 2 runs (81 atoms): 57 to 130 s each on one H100.", "r²SCAN+rVV10 points that settle a saddle, and its search for lower states, in the DFT code, 3 runs (81 atoms): 60 to 88 s each on one H100.", "r²SCAN+rVV10 single points that steer the search in the DFT code (81 atoms): 15 s on one H100.", "r²SCAN+rVV10 relaxation of a clean slab (80 atoms): 35 s on one H100.", "r²SCAN+rVV10 single point of a clean slab, with the search for lower states, in the DFT code (80 atoms): 34 s on one H100.", "PBEsol relaxation of a clean slab (80 atoms): 12 s on one H100.", "PBEsol single point of a clean slab, with the search for lower states, in the DFT code (80 atoms): 22 s on one H100.", "RPBE relaxation of a clean slab (80 atoms): 14 s on one H100.", "RPBE single point of a clean slab, with the search for lower states, in the DFT code (80 atoms): 24 s on one H100."]}